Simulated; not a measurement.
{"formula": "K3GdBr3Cl3", "space_group": "R3", "property": "magnetic ground state among collinear orders", "method": {"name": "r²SCAN+rVV10", "program": "dft", "known_error": "On compounds whose moments are Gd's in our tests, it told rightly whether a magnet has a net moment or is an antiferromagnet in 74 of 88, and gave a net moment to 14 of the 68 antiferromagnets. Its competing phases and elements may have used any of our builds. Put on one zero, their energies agreed within 0.13 meV per atom in nine of ten, but about one magnetic run in fifty ended in another state."}, "notes": ["The moments are spins alone, and a site's is that within a sphere whose radius is about 0.4 of its atom's shortest bond.", "The gap of a halide in r²SCAN+rVV10 is typically 25 to 35% too narrow, by our tests."], "caution": "Some of these results are doubtful; see the notes after them.", "structure": {"cell": {"a": 7.838, "c": 19.457}, "sites": [["K", "3a", 0, 0, 0], ["K", "3a", 0, 0, 0.2301], ["K", "3a", 0, 0, 0.501], ["Gd", "3a", 0, 0, 0.7081], ["Br", "9b", 0.006, 0.396, 0.4531], ["Cl", "9b", 0.0731, 0.685, 0.2907]], "relaxed_in": "r²SCAN+rVV10", "starting_structure": "a calculated one, made by putting other elements into a structure from the Materials Project or the Crystallography Open Database and relaxing it with the learned potential PET-OMat"}, "values": {"magnetic_order": "ferromagnetic", "kind_of_order_is_decided_in_this_method": false, "net_moment_μB_per_formula_unit": 7.0, "magnetisation_T": 0.24, "site_moments_μB": {"Gd": 6.95}}, "ground_state": {"method": "r²SCAN+rVV10", "program": "dft", "energy_above_hull_meV_per_atom": 46}, "notes_on_the_results": {"notes": ["The magnetic order is undecided, since the lowest states are too close to rank with confidence. One of them has opposed spins and no net moment, and the values are for another. The spins lie 7.8 Å or more apart and hardly couple, so they would be paramagnetic at all but the lowest temperatures.", "This is the lowest state found from four collinear starts. With the full k-points, and relaxed only where that promised a gain, the best other state, in which the share of Gd–Gd pairs that are opposed is none at 7.84 Å and all at 7.91 Å, lies within 0.1 meV per Gd of it."]}}